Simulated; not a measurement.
{"formula": "YHBrCl", "space_group": "P-6m2", "property": "band gap", "method": {"name": "HSE06, without phonons or spin–orbit coupling, but for the values that name the coupling", "program": "dft"}, "notes": ["HSE06's band edges were sought on its k-mesh, at points where the ground state's bands lie at or near their edges, and where its own levels pointed to a narrower gap. So a place that symmetry doesn't fix is usually taken from those bands, and is only rough.", "Coordinates of k are in the reciprocal axes of the conventional cell."], "structure": {"cell": {"a": 3.773, "c": 13.477}, "sites": [["Y", "1a", 0, 0, 0], ["Y", "1b", 0, 0, 0.5], ["H", "1c", "1/3", "2/3", 0], ["H", "1f", "2/3", "1/3", 0.5], ["Br", "2h", "1/3", "2/3", 0.3573], ["Cl", "2i", "2/3", "1/3", 0.1289]], "relaxed_in": "r²SCAN+rVV10", "starting_structure": "a calculated one from the Open Quantum Materials Database"}, "values": {"band_gap_eV": 4.89, "gap_type": "indirect, but nearly direct", "valence_top_at": "near k = (0.06, 0, 0)", "conduction_bottom_at": "Γ", "least_direct_gap_eV": 4.9, "least_direct_gap_at": "Γ", "band_gap_with_spin_orbit_eV": 4.86}, "ground_state": {"method": "r²SCAN+rVV10", "program": "dft", "energy_above_hull_meV_per_atom": 3, "band_gap_eV": 4.26, "magnetic_order": "none"}, "notes_on_the_results": {"notes": ["At their nearest, the two edges' k-points lie 0.12 Å⁻¹ apart.", "The gap with spin–orbit coupling is HSE06's, less the 0.03 eV that the coupling takes from the gap in r²SCAN on this structure."], "on_the_method": {"known_error": "In our tests on ten ionic halides to which it gave 4 to 6 eV, HSE06 was 1.1 to 2.6 eV narrower than the measured band gap."}}, "run_times": {"this_property": ["HSE06 single point with band energies (8 atoms, 50 k-points, bands at 2 k-points): 22 s on 16 vCPUs (Intel Xeon).", "r²SCAN single point, 2 runs (8 atoms): 8 s (72 k-points) and 10 s (300 k-points) on 4 vCPUs (Intel Xeon).", "r²SCAN single point with band energies, 4 runs (8 atoms, 72 k-points): from 9 s (bands at 56 k-points) to 11 s (bands at 21 k-points) on 4 vCPUs (Intel Xeon), summing to 38 s.", "r²SCAN+SOC single point with band energies (8 atoms, 72 k-points, with a search for the band edges over many further k-points): 13 s on 16 vCPUs (Intel Xeon).", "Together these used 13 vCPU-minutes.", "Of these, the runs added for a study of the band edges with spin–orbit coupling (methods run: r²SCAN, r²SCAN+SOC) used 7.2 vCPU-minutes.", "A calculation may also rest on runs that weren't added for it."]}}